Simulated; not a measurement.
{"series": "Exchange of hydroxide, oxide or water for HF, to give Sb(III) with 1 × fluoride, at a net charge of q", "what_changes": "the net charge q, by protons", "about": "These values are gathered from the members' own records, and the series may have further members that aren't given here. A pair of members is compared in the methods that have both. The methods disagree on it if two put it in opposite orders, each by more than any stated margin, and it's otherwise too close to tell if one is within that margin. Signs are counted likewise. A percentage is null where the mean size is within the margin. Agreement between methods doesn't show that they're right.", "quantities": [{"quantity": "log₁₀ K of exchange, with 12 outer waters", "methods_and_checks": ["Single points in def2-TZVPD and SMD water, with any CCSD(T) in a local approximation (DLPNO) and near its basis limit, on B3LYP-D4's structures and vibrations of the lowest forms that a learned potential proposed, at 25 °C. Any CCSD(T) has ωB97M-V's outer waters. All methods share their arrangements, which scatter by about 6 kJ/mol a solute, so small differences between members may be chance. We found too few measured constants of this sort to check it. As a rough guide, this is the check of our binding constants. Against 553 binding constants that were measured, or follow from measured constants, ωB97M-V's values with 12 outer waters were 2.5 powers of ten off on average (50% of their mean size), with a mean error of +1.8."], "members": [{"member": "q = 0", "note": "[Sb(OH)₃] + HF ⇌ [SbF(OH)₂(H₂O)].", "ωB97M-V": 4.0, "PBE0-D3(BJ)": 1.9, "r²SCAN-D4": 2.2, "CCSD(T)": 2.3}, {"member": "q = −1", "note": "[Sb(OH)₄]⁻ + HF ⇌ [SbF(OH)₃]⁻ + H₂O.", "ωB97M-V": 9.6, "PBE0-D3(BJ)": 8.3, "r²SCAN-D4": 7.6, "CCSD(T)": 8.7}], "agreement": {"margin": 0.5, "all methods": {"on_each_member's_sign": {"agree": 2, "disagree": 0}, "on_each_pair's_order": {"agree": 1, "disagree": 0}}, "PBE0-D3(BJ) against ωB97M-V": {"on_each_member's_sign": {"agree": 2, "disagree": 0}, "on_each_pair's_order": {"agree": 1, "disagree": 0}, "mean_difference": -1.7, "mean_absolute_difference_as_percent_of_the_mean_size": 25.0, "mean_absolute_difference_in_changes_between_members_as_percent_of_their_mean_size": 14.3}, "r²SCAN-D4 against ωB97M-V": {"on_each_member's_sign": {"agree": 2, "disagree": 0}, "on_each_pair's_order": {"agree": 1, "disagree": 0}, "mean_difference": -1.9, "mean_absolute_difference_as_percent_of_the_mean_size": 27.9, "mean_absolute_difference_in_changes_between_members_as_percent_of_their_mean_size": 3.6}, "CCSD(T) against ωB97M-V": {"on_each_member's_sign": {"agree": 2, "disagree": 0}, "on_each_pair's_order": {"agree": 1, "disagree": 0}, "mean_difference": -1.3, "mean_absolute_difference_as_percent_of_the_mean_size": 19.1, "mean_absolute_difference_in_changes_between_members_as_percent_of_their_mean_size": 14.3}}}, {"quantity": "log₁₀ K of exchange, with no outer waters", "methods_and_checks": ["Single points in def2-TZVPD and SMD water, with any CCSD(T) in a local approximation (DLPNO) and near its basis limit, on B3LYP-D4's structures and vibrations of the lowest forms that a learned potential proposed, at 25 °C. Each species' form was chosen by ωB97M-V, allowing for outer waters, and so needn't be its lowest without them, or in another method. We found too few measured constants of this sort to check it. As a rough guide, this is the check of our binding constants. Against 553 binding constants that were measured, or follow from measured constants, ωB97M-V's values with no outer waters were 9.3 powers of ten off on average (185% of their mean size), with a mean error of +9.3."], "members": [{"member": "q = 0", "note": "[Sb(OH)₃] + HF ⇌ [SbF(OH)₂(H₂O)].", "ωB97M-V": 5.3, "PBE0-D3(BJ)": 4.8, "r²SCAN-D4": 5.7, "LC-ωPBE-D3(BJ)": 5.2, "CCSD(T)": 3.6}, {"member": "q = −1", "note": "[Sb(OH)₄]⁻ + HF ⇌ [SbF(OH)₃]⁻ + H₂O.", "ωB97M-V": 12.1, "PBE0-D3(BJ)": 11.7, "r²SCAN-D4": 12.0, "LC-ωPBE-D3(BJ)": 12.7, "CCSD(T)": 11.1}], "agreement": {"margin": 0.5, "all methods": {"on_each_member's_sign": {"agree": 2, "disagree": 0}, "on_each_pair's_order": {"agree": 1, "disagree": 0}}, "PBE0-D3(BJ) against ωB97M-V": {"on_each_member's_sign": {"agree": 2, "disagree": 0}, "on_each_pair's_order": {"agree": 1, "disagree": 0}, "mean_difference": -0.45, "mean_absolute_difference_as_percent_of_the_mean_size": 5.2, "mean_absolute_difference_in_changes_between_members_as_percent_of_their_mean_size": 1.5}, "r²SCAN-D4 against ωB97M-V": {"on_each_member's_sign": {"agree": 2, "disagree": 0}, "on_each_pair's_order": {"agree": 1, "disagree": 0}, "mean_difference": 0.15, "mean_absolute_difference_as_percent_of_the_mean_size": 2.9, "mean_absolute_difference_in_changes_between_members_as_percent_of_their_mean_size": 7.4}, "LC-ωPBE-D3(BJ) against ωB97M-V": {"on_each_member's_sign": {"agree": 2, "disagree": 0}, "on_each_pair's_order": {"agree": 1, "disagree": 0}, "mean_difference": 0.25, "mean_absolute_difference_as_percent_of_the_mean_size": 4.0, "mean_absolute_difference_in_changes_between_members_as_percent_of_their_mean_size": 10.3}, "CCSD(T) against ωB97M-V": {"on_each_member's_sign": {"agree": 2, "disagree": 0}, "on_each_pair's_order": {"agree": 1, "disagree": 0}, "mean_difference": -1.35, "mean_absolute_difference_as_percent_of_the_mean_size": 15.5, "mean_absolute_difference_in_changes_between_members_as_percent_of_their_mean_size": 10.3}}}, {"quantity": "the product's shortest bond from the centre to that ligand, in Å", "methods_and_checks": ["B3LYP-D4 in C-PCM water, with no outer waters. Each species' form was chosen by ωB97M-V, allowing for outer waters, and so needn't be its lowest without them, or in another method."], "members": [{"member": "q = 0", "note": "In [SbF(OH)₂(H₂O)].", "B3LYP-D4": 2.021}, {"member": "q = −1", "note": "In [SbF(OH)₃]⁻.", "B3LYP-D4": 2.207}]}]}